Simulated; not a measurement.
{"formula": "RbLaGeSe4", "space_group": "P2_1", "property": "relaxed structure and formation energy", "method": {"name": "r²SCAN+rVV10", "program": "dft"}, "notes": ["A learned potential took the relaxation's first steps, and DFT finished it. No distortion of lower symmetry was looked for, except any that an order of spins or orbitals brings, so the crystal may be unstable against one.", "The hull is built from a list of measured and predicted phases of these elements, in the same method. Most of those were relaxed by a learned potential and then loosely by DFT, which in a few left the potential's cell as it was.", "A label such as Se1 counts that element's sites, in the structure's order.", "The gap in r²SCAN+rVV10 is typically 20 to 30% too narrow, by our tests."], "structure": {"cell": {"a": 6.879, "b": 7.067, "c": 9.292, "beta": 108.65}, "sites": [["Rb", "2a", 0.2411, 0, 0.4371], ["La", "2a", 0.2663, 0.9863, 0.9466], ["Ge", "2a", 0.2898, 0.5163, 0.1821], ["Se", "2a", 0.0846, 0.5625, 0.9271], ["Se", "2a", 0.095, 0.5151, 0.3456], ["Se", "2a", 0.4655, 0.2618, 0.772], ["Se", "2a", 0.4953, 0.2433, 0.2154]], "relaxed_in": "r²SCAN+rVV10", "before_relaxation": {"source": "a calculated one from the Open Quantum Materials Database", "space_group": "P2_1", "cell": {"a": 6.998, "b": 7.15, "c": 9.495, "beta": 107.63}, "sites": [["Rb", "2a", 0.2413, 0, 0.4373], ["La", "2a", 0.2685, 0.9872, 0.9478], ["Ge", "2a", 0.2819, 0.5214, 0.1768], ["Se", "2a", 0.0789, 0.5781, 0.9291], ["Se", "2a", 0.0819, 0.5194, 0.3365], ["Se", "2a", 0.4707, 0.2634, 0.7772], ["Se", "2a", 0.4852, 0.247, 0.2068]]}}, "values": {"formation_energy_eV_per_atom": -1.4, "energy_above_hull_meV_per_atom": 0, "cohesive_energy_eV_per_atom": 4.25, "band_gap_eV": 2.01, "gap_is_direct": false, "least_direct_gap_eV": 2.1, "density_g_per_cm3": 4.76, "volume_Å3_per_atom": 30.57, "magnetic_order": "none", "dimensions_of_bonding": 3, "is_polar": true, "nearest_neighbours_Å": {"Ge–Se": 2.33, "La–Se": 3.05, "Rb–Se": 3.44}, "neighbours": {"Rb": "8 Se at 3.44 to 3.80 Å [1 more Se at 4.36 Å]", "La": "7 Se at 3.05 to 3.23 Å", "Ge": "4 Se (1 at 2.33, 1 at 2.35 and 2 at 2.36 Å) [GeSe₄ tetrahedron, angles 102 to 114°]", "Se1": "1 Ge at 2.36 Å, 2 La at 3.05 and 3.23 Å and 1 Rb at 3.44 Å", "Se2": "1 Ge at 2.33 Å, 1 La at 3.05 Å and 3 Rb (1 at 3.52, 1 at 3.60 and 1 at 3.80 Å)", "Se3 and Se4": "1 Ge at 2.35 to 2.36 Å, 2 La at 3.08 to 3.12 Å and 2 Rb at 3.52 to 3.64 Å"}, "shortest_distances_of_other_pairs_Å": {"La–Ge": 3.62, "Rb–Ge": 3.96}, "lowest_mixture_of_other_formulas": [{"formula": "La6Ge3Se14", "space_group": "P3", "share_of_atoms": 0.387, "formation_energy_eV_per_atom": -1.666, "structure_is_by_analogy": true}, {"formula": "Rb2GeSe3", "space_group": "C2/m", "share_of_atoms": 0.302, "formation_energy_eV_per_atom": -1.026, "structure_is_from": "the Materials Project"}, {"formula": "Rb2Ge2Se5", "space_group": "C2/c", "share_of_atoms": 0.189, "formation_energy_eV_per_atom": -0.811, "structure_is_from": "the Materials Project"}, {"formula": "La10Se19", "space_group": "P4_2/n", "share_of_atoms": 0.122, "formation_energy_eV_per_atom": -2.102, "structure_is_from": "the Materials Project"}], "energy_above_that_mixture_meV_per_atom": -36}, "notes_on_the_results": {"notes": ["Through its 7 Se, La shares edges with 2 La and 3 Ge, and corners with 2 La and 1 Ge. Through its 4 Se, Ge shares edges with 3 La, and a corner with 1 La. That count leaves out Rb.", "The formation energy is relative to bcc Rb, double hcp La, diamond Ge and trigonal Se.", "Another structure of this formula, one built by analogy with a form of RbSmGeSe₄, in space group P2_12_12_1, lies 4 meV per atom above the crystal, which counts as a tie, and has nearly the same volume.", "No moments survive from a start with parallel spins.", "The band gap is indirect, from Γ to the zone-boundary point k = (0.5, 0, 0). The least direct gap lies at a point near k = (0.07, 0, −0.25). Here k is in the reciprocal axes of the conventional cell."], "on_the_method": {"known_error": "On compounds with a large volume per atom in our tests, it missed measured formation enthalpies by 0.06 eV per atom and volumes by 1.7% on average. Its competing phases and elements may have used any of our builds. Put on one zero, their energies agreed within 0.13 meV per atom in nine of ten, but about one magnetic run in fifty ended in another state."}}, "run_times": {"relaxation_and_ground_state": ["The learned potential PET-MAD, first guess at the structure, which DFT may not use (14 atoms): 9 s on 4 vCPUs (Intel Xeon).", "r²SCAN+rVV10 single point (14 atoms, 24 k-points, spin-polarised): 68 s on 4 vCPUs (Intel Xeon).", "r²SCAN+rVV10 single point (14 atoms, 96 k-points): 19 s on 16 vCPUs (Intel Xeon).", "r²SCAN+rVV10 relaxation (14 atoms, 24 k-points, 6 steps): 16 s on 16 vCPUs (Intel Xeon).", "r²SCAN+rVV10 single point with band energies, 2 runs (14 atoms, 24 k-points): 11 s (bands at 32 k-points) and 26 s (bands at 76 k-points) on 16 vCPUs (Intel Xeon).", "Together these used 24 vCPU-minutes."]}}